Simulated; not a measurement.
{"material": "amorphous Si₅₂Ge₄₈ oxide", "family": "silicate glasses and oxynitrides", "design": {"base": "Si", "second": "Ge", "second_percent": 48, "third": null, "third_percent": 0, "fourth": null, "fourth_percent": 0, "nitrogen": 0}, "nominal_atomic_percent": {"Ge": 16.0, "O": 66.67, "Si": 17.33}, "method": "One cell of this glass, which learned potentials quenched from the melt and DFT then relaxed. One cell's values scatter about the glass's. Springs kept the hot anions from pairing. So fast a quench leaves more disorder than a real glass has, and the composition may really crystallise or unmix. VASP then calculated the cells in r²SCAN+rVV10 at one k-point, without spin. A cell counts as relaxed if no force is over 0.15 eV/Å. A learned potential proposes how the ions follow a strain or a field, and directions in which it slides are pinned. That can leave one cell's modulus a fifth too high. The moduli are Voigt's averages, an upper bound. Neighbours are counted within 1.32 times the cation's usual distance to its three nearest anions, and their means are over the cations. The mean bond length averages each kind of bond's median. The formation energy is from the elements' crystals and molecules, whose runs had their own cutoff and k-meshes, with no correction. The electrons' responses are plain r²SCAN's. The spectrum is of independent electrons on a finer mesh, with the empty bands raised by HSE06's shift. Tauc's line is fitted where α is 30,000 to 200,000 per cm, and no gap is given where it ends well below the cells' lowest transitions. The index is at 633 nm, from ε∞ in a finite field, with that spectrum's dispersion.", "check_against_measurements": {"summary": "Against measurements on dense films and bulk glasses of oxides and oxynitrides, this method's mean error, and its root-mean-square error in a change, were: density 1% low and 5% (45 cases); Young's modulus 18% low and 21% (29 cases); index 1% high and 3% (34 cases); dielectric constant κ 3% low and 37% (76 cases); Tauc gap 13% low and 23% (31 cases, and 1 with no value). Over amorphous materials of all sorts, they were 1% high and 2% for 50 bond lengths, and 1% high and 13% for 53 coordination numbers. No formation energy or thermal conductivity was compared.", "properties": {"density": {"bar": "met", "least_change_taken_as_resolved": "12%"}, "Young's modulus": {"bar": "missed, with an error in a change of 21% (23% among films), against a bar of 11% and 64% for predicting no change", "least_change_taken_as_resolved": "26%"}, "refractive index": {"bar": "missed, with an error in a change of 4.1% among films, against a bar of 3.5% and 19% for predicting no change", "least_change_taken_as_resolved": "7%"}, "dielectric constant κ": {"bar": "missed, with an error in a change of 37% (45% among films), against a bar of 15% and 90% for predicting no change", "least_change_taken_as_resolved": "57%"}, "Tauc gap": {"bar": "missed, with an error in a change of 23%, against a bar of 9% and 39% for predicting no change", "least_change_taken_as_resolved": "26%"}, "mean bond length": {"bar": "missed, with an error in a change of 2.7% among films, against a bar of 2% and 22% for predicting no change", "least_change_taken_as_resolved": "4%"}, "mean coordination number": {"bar": "missed, with an error in a change of 13% (15% among films), against a bar of 10% and 69% for predicting no change", "least_change_taken_as_resolved": "17%"}}}, "atoms_in_the_cell": {"Ge": 16, "O": 68, "Si": 18}, "density_g_per_cm3": 2.794, "youngs_modulus_gpa": 60.017, "mean_coordination": 4.059, "mean_bond_length_angstrom": 1.681, "formation_energy_ev_per_atom": -2.376, "static_dielectric_constant": 4.322, "refractive_index": 1.514, "tauc_gap_ev": 6.08, "bulk_modulus_gpa": 34.434, "shear_modulus_gpa": 24.81, "electronic_dielectric_constant": 2.26, "hse06_gap_between_levels_at_gamma_ev": 5.62, "failures": [], "structure_from_the_learned_potential": {"cubic_cell_side_angstrom": 11.877, "positions_angstrom": {"Ge": [[0.288, 9.478, 10.774], [8.383, 1.208, 9.867], [10.744, 5.91, 4.774], [10.412, 4.491, 7.468], [10.766, 1.374, 7.554], [10.416, 7.752, 0.707], [6.519, 3.308, 5.669], [5.817, 11.329, 9.43], [9.667, 10.544, 1.705], [2.386, 4.976, 9.786], [8.189, 10.621, 4.311], [2.045, 7.848, 8.77], [7.681, 3.516, 10.793], [3.057, 9.01, 3.687], [5.799, 4.515, 2.7], [7.549, 5.749, 7.458]], "O": [[11.629, 7.112, 5.666], [5.715, 7.179, 10.56], [10.643, 9.094, 1.826], [10.284, 1.232, 5.83], [3.134, 11.023, 0.662], [3.093, 8.661, 1.992], [0.523, 0.808, 7.658], [3.364, 1.486, 3.299], [10.656, 2.955, 8.238], [7.918, 2.805, 9.167], [1.57, 3.81, 10.771], [8.858, 6.94, 0.856], [2.598, 4.449, 8.136], [5.687, 9.602, 9.497], [1.086, 9.209, 9.261], [10.278, 11.85, 0.752], [7.196, 4.917, 1.718], [5.444, 0.192, 7.892], [5.701, 10.648, 0.862], [4.392, 0.326, 5.454], [1.319, 9.088, 0.233], [7.974, 2.459, 6.058], [2.883, 10.734, 3.827], [6.89, 7.433, 4.387], [8.05, 7.269, 6.748], [9.814, 4.75, 2.001], [0.137, 5.156, 7.696], [0.404, 3.992, 1.282], [9.294, 6.733, 4.321], [6.873, 4.951, 6.066], [1.522, 6.505, 9.778], [11.794, 5.383, 3.49], [7.831, 11.783, 5.537], [9.485, 11.221, 3.303], [6.767, 10.475, 3.314], [4.588, 8.427, 4.245], [7.499, 11.589, 9.757], [5.246, 2.556, 6.585], [8.146, 9.907, 1.111], [4.754, 1.2, 1.123], [1.853, 8.024, 4.444], [0.141, 1.79, 11.723], [10.21, 4.533, 5.726], [6.227, 5.641, 8.572], [4.481, 3.652, 1.961], [2.423, 2.392, 0.992], [6.121, 8.31, 2.021], [3.852, 8.842, 11.353], [9.08, 0.71, 7.84], [4.742, 0.11, 10.631], [6.245, 4.472, 10.938], [0.117, 11.199, 10.745], [1.805, 0.74, 5.289], [9.037, 5.232, 8.243], [10.112, 0.942, 10.115], [1.846, 7.903, 7.059], [1.263, 3.049, 6.398], [4.011, 5.253, 10.261], [3.089, 1.38, 7.488], [10.715, 8.502, 11.01], [8.842, 4.622, 11.482], [11.59, 6.509, 1.066], [5.095, 6.055, 3.108], [7.833, 1.905, 11.486], [8.706, 9.192, 5.135], [3.774, 7.976, 8.899], [6.232, 3.366, 3.956], [1.898, 5.596, 5.796]], "Si": [[3.126, 0.339, 4.423], [4.588, 11.692, 0.342], [1.376, 7.158, 5.722], [1.672, 1.502, 6.708], [2.849, 9.42, 0.596], [11.098, 0.522, 11.341], [11.386, 5.145, 1.936], [8.702, 1.054, 6.223], [4.576, 1.099, 6.877], [8.25, 7.641, 5.176], [5.657, 7.55, 3.392], [1.139, 3.003, 0.24], [5.56, 5.637, 10.056], [1.481, 4.549, 6.975], [4.769, 8.419, 10.102], [6.686, 9.82, 1.813], [8.621, 5.324, 1.061], [3.75, 2.204, 1.888]]}}, "structure_relaxed_by_dft": {"cubic_cell_side_angstrom": 11.787, "positions_angstrom": {"Ge": [[0.318, 9.379, 10.604], [8.317, 1.21, 9.653], [10.631, 5.861, 4.759], [10.342, 4.418, 7.444], [10.682, 1.242, 7.852], [10.339, 7.745, 0.636], [6.581, 3.288, 5.609], [5.78, 11.206, 9.383], [9.568, 10.511, 1.604], [2.367, 4.966, 9.706], [8.145, 10.6, 4.243], [2.108, 7.793, 8.644], [7.693, 3.525, 10.667], [2.961, 8.932, 3.64], [5.738, 4.493, 2.684], [7.492, 5.736, 7.443]], "O": [[11.504, 7.051, 5.692], [5.721, 7.074, 10.579], [10.609, 9.108, 1.724], [10.337, 1.075, 6.062], [3.034, 10.907, 0.642], [3.062, 8.547, 1.956], [0.593, 0.804, 7.845], [3.236, 1.481, 3.304], [10.499, 2.918, 8.285], [7.71, 2.805, 9.032], [1.511, 3.797, 10.647], [8.763, 6.992, 0.868], [2.651, 4.484, 8.049], [5.728, 9.476, 9.454], [1.152, 9.177, 9.094], [10.081, 11.771, 0.53], [7.09, 4.953, 1.666], [5.474, 0.112, 7.811], [5.607, 10.541, 0.831], [4.345, 0.279, 5.399], [1.295, 8.905, 0.166], [8.11, 2.535, 5.942], [2.767, 10.652, 3.764], [6.79, 7.449, 4.427], [7.982, 7.278, 6.76], [9.692, 4.751, 1.945], [0.159, 5.082, 7.695], [0.37, 3.973, 1.263], [9.17, 6.679, 4.327], [6.826, 4.944, 6.04], [1.517, 6.505, 9.687], [11.671, 5.391, 3.447], [7.808, 0.007, 5.441], [9.415, 11.212, 3.197], [6.703, 10.424, 3.275], [4.482, 8.385, 4.251], [7.41, 11.526, 9.876], [5.347, 2.461, 6.516], [8.055, 9.809, 1.072], [4.671, 1.168, 1.134], [1.737, 7.924, 4.33], [0.08, 1.816, 11.564], [10.168, 4.452, 5.695], [6.179, 5.578, 8.567], [4.401, 3.619, 1.99], [2.363, 2.359, 0.958], [6.039, 8.234, 2.031], [3.825, 8.755, 11.234], [8.812, 0.72, 7.846], [4.63, 0.074, 10.521], [6.161, 4.319, 10.905], [0.248, 11.112, 10.67], [1.754, 0.659, 5.365], [8.988, 5.216, 8.211], [10.167, 0.827, 9.769], [1.942, 7.825, 6.928], [1.257, 2.978, 6.423], [3.962, 5.215, 10.279], [3.141, 1.371, 7.468], [10.612, 8.466, 10.822], [8.744, 4.765, 11.308], [11.492, 6.485, 1.003], [5.017, 6.007, 3.154], [8.15, 1.956, 11.335], [8.67, 9.178, 5.084], [3.842, 7.84, 8.807], [6.27, 3.343, 3.897], [1.838, 5.505, 5.7]], "Si": [[3.036, 0.317, 4.422], [4.486, 11.584, 0.327], [1.342, 7.075, 5.645], [1.667, 1.442, 6.781], [2.803, 9.294, 0.562], [11.062, 0.502, 11.148], [11.268, 5.138, 1.896], [8.713, 1.079, 6.213], [4.601, 1.047, 6.816], [8.171, 7.638, 5.182], [5.568, 7.51, 3.419], [1.097, 3.0, 0.209], [5.523, 5.539, 10.057], [1.484, 4.493, 6.927], [4.796, 8.298, 10.044], [6.602, 9.737, 1.789], [8.512, 5.376, 1.021], [3.665, 2.179, 1.894]]}}, "run_times": ["melt and quench on the learned potential PET-MAD-S 1.6 (with VASP's single points, to correct its pressure), 6 runs (99 to 102 atoms): 4,072 to 9,634 s each on 4 vCPUs (AMD EPYC, Intel Xeon).", "r²SCAN+rVV10 relaxation in VASP, 6 runs (99 to 102 atoms): 577 to 1,751 s each on 16 vCPUs (AMD EPYC, Intel Xeon).", "r²SCAN response to a field in VASP, 4 runs (99 to 102 atoms): 1,279 to 3,239 s each on 16 vCPUs (AMD EPYC, Intel Xeon).", "r²SCAN response to a field in VASP (again, by damped steps, as the Born charges had missed their sum rule), 3 runs (99 atoms): 2,596 to 4,060 s each on 16 vCPUs (AMD EPYC).", "r²SCAN+rVV10 force constants in VASP, 4 runs (99 to 102 atoms): 1,189 to 2,217 s each on 16 vCPUs (AMD EPYC, Intel Xeon).", "r²SCAN+rVV10 elastic constants in VASP, 6 runs (99 to 102 atoms): 1,390 to 2,364 s each on 16 vCPUs (AMD EPYC, Intel Xeon).", "HSE06 levels in VASP, 4 runs (99 to 102 atoms): 240 to 327 s each on 16 vCPUs (AMD EPYC, Intel Xeon).", "r²SCAN optical spectrum in VASP, 4 runs (99 to 102 atoms): 701 to 1,272 s each on 16 vCPUs (AMD EPYC)."]}